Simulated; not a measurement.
{"formula": "Y5Ru3Ga2", "space_group": "I2_13", "property": "electric field gradients and quadrupole couplings", "method": {"name": "r²SCAN", "program": "dft", "known_error": "In our tests on 74 crystals, 83 quadrupole couplings of various elements lay typically 10% from the measured ones, and within 25% four times in five, though small ones can be far off."}, "notes": ["The gradients are for atoms at rest. Vzz is the tensor's principal value of largest size. A coupling is the size of eQVzz/h, for the isotope's tabulated quadrupole moment Q (Stone, IAEA, INDC(NDS)-0833, 2021). A site's number counts its element's sites in the structure's order."], "caution": "Some of these results are doubtful; see the notes after them.", "values": {"sites": {"Y1": {"Vzz_1e21_V_per_m2": 2.08, "asymmetry": 0.0}, "Y2": {"Vzz_1e21_V_per_m2": -4.06, "asymmetry": 0.84}, "Ru": {"Vzz_1e21_V_per_m2": -14.9, "asymmetry": 0.9, "isotope": "101Ru", "quadrupole_coupling_size_MHz": 166, "highest_NQR_line_MHz": 44.5}, "Ga": {"Vzz_1e21_V_per_m2": 9.44, "asymmetry": 0.0, "Vzz_axis": "along ⟨111⟩", "isotope": "69Ga", "quadrupole_coupling_size_MHz": 39.0, "highest_NQR_line_MHz": 19.5}}}, "structure": {"cell": {"a": 9.581}, "sites": [["Y", "8a", 0.1083, 0.1083, 0.1083], ["Y", "12b", 0.4334, 0, 0.25], ["Ru", "12b", 0.8716, 0, 0.25], ["Ga", "8a", 0.2922, 0.2922, 0.2922]], "relaxed_in": "r²SCAN", "starting_structure": "a guess, made by putting other elements into another crystal's structure, and relaxing or resizing it with learned potentials"}, "ground_state": {"method": "r²SCAN", "program": "dft", "energy_above_hull_meV_per_atom": 0, "magnetic_order": "none"}, "notes_on_the_results": {"notes": ["Among the atoms of Ga, Vzz lies along 4 different directions.", "By Löwdin's projections, Ga's p orbital along the axis of Vzz holds 0.74 electrons, and the two across it 0.83 each on average. These counts move charge from anions to cations, so they compare only between sites with like neighbours, and to about 0.03 electron. In our tests an imbalance of under 0.2 electron followed the gradient poorly.", "At Y1, Y2 and Ru, a coarser mesh of k-points may change the gradient by up to a quarter, or by 0.04 × 10²¹ V/m² where it is small.", "Where the asymmetry is near 1, Vzz's sign and axis say little."]}, "run_times": {"this_property": ["r²SCAN single point with electric field gradients (20 atoms, 8×8×8 k-mesh): 28 s on 16 vCPUs (Intel Xeon).", "r²SCAN single point with electric field gradients (20 atoms, 6×6×6 k-mesh): 35 s on 4 vCPUs (AMD EPYC).", "r²SCAN single point (20 atoms, 6×6×6 k-mesh): 43 s on 4 vCPUs (AMD EPYC).", "Together these used 13 vCPU-minutes."]}}